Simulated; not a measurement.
{"formula": "FeO", "space_group": "P2_1/m", "property": "sound speeds, the Debye temperature, and rough estimates of the thermal conductivity", "method": {"name": "Christoffel's equation for sound, starting from the crystal as relaxed in revPBE+D3", "program": "dft", "in_general": "The elastic constants, from strained cells in the ground state's own method, give the speeds and the Debye temperature. Cahill's model gives the conductivity of a glass, and Slack's formula a rough one for the crystal, with no scattering calculated and the anharmonicity guessed from Poisson's ratio. In our test on 51 measured crystals, with r²SCAN's elastic constants, Slack's was typically off by a factor of 2.6, either way. The ground state's own program gives the stresses. Our own scripts fit the elastic constants to them, and apply the published formulas.", "caveats": ["The ground state's runs didn't search the filling of the open d or f shell, so a state of lower energy, perhaps with a gap, may have been missed.", "Real wüstite lacks some of its Fe. This is ideal FeO, starting from the slightly rhombohedral cell that was measured at 10 K."]}, "structure": {"cell": {"a": 3.022, "b": 2.933, "c": 4.367, "beta": 96.24}, "sites": [["Fe", "2e", 0.2007, 0.25, 0.2142], ["O", "2e", 0.2842, 0.25, 0.7237]], "relaxed_in": "revPBE+D3", "starting_structure": "a measured one from the Crystallography Open Database"}, "values": {"longitudinal_sound_speed_of_a_polycrystal_in_km/s": null, "shear_sound_speed_of_a_polycrystal_in_km/s": null, "Debye_mean_of_the_sound_speeds_in_km/s": null, "highest_sound_speed_in_any_direction_in_km/s": null, "lowest_sound_speed_in_any_direction_in_km/s": null, "acoustic_impedance_of_a_polycrystal_in_MRayl": null, "Debye_temperature_from_the_elastic_constants_in_K": null, "least_lattice_thermal_conductivity_at_300_K_by_Cahill's_model_in_W/(m_K)": null, "lattice_thermal_conductivity_at_300_K_by_Slack's_formula_in_W/(m_K)": null}, "notes_on_the_results": {"notes": ["Sound, from the elastic constants by the DFT code's revPBE+D3: not settled. A strained cell lies 1.0 meV per atom lower than it would if its stress were linear in the strain, so the stresses give no reliable elastic constants. That can happen where a strain lets an open shell's orbitals or spins settle into another state, or where the crystal is near an instability."]}, "run_times": {"this_calculation": ["revPBE+D3 relaxation in a fixed cell for the elastic constants, 9 runs (8 atoms, 4,048 k-points, spin-polarised): from 92 s (3 steps) to 8.4 min (7 steps) on 16 vCPUs, summing to 42 min.", "revPBE+D3 single point for the elastic constants (8 atoms, 4,048 k-points, spin-polarised): 43 s on 16 vCPUs (Intel Xeon).", "Together these used 11 vCPU-hours."]}}